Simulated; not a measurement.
{"formula": "Ba3ZnRuIrO9", "space_group": "P-3m1", "property": "magnetic ordering temperature, exchange couplings and magnons", "method": {"name": "r²SCAN linear response, with a classical Monte Carlo", "program": "The DFT code and UppASD 6.0.2"}, "notes": ["These values belong to the calculated collinear order, which may well not be the real one, and another order would have others.", "The spins are turned slightly, with all the electrons free to relax, and the energy is mapped on E = −Σ J e·e over pairs of unit vectors, so a positive J favours parallel spins.", "The model leaves out anisotropy, which can hold a collinear order against a small gain.", "The Curie–Weiss temperature is much rougher than an ordering temperature, and can have the wrong sign where couplings compete.", "A coupling's neighbours are the number of such pairs that an atom of its first site has, on average.", "An element's sites are numbered as they come in the structure.", "The values leave out spin–orbit coupling.", "The remaining notes are on the crystal's structure and ground state.", "The magnetic orders were compared without spin–orbit coupling, which is strong on Ru and Ir, and can change which is lowest.", "r²SCAN can choose the wrong magnetic order, or give one to a crystal that really has none."], "caution": "Some of these results are doubtful; see the notes after them.", "structure": {"cell": {"a": 5.78, "c": 14.242}, "sites": [["Ba", "2c", 0, 0, 0.2488], ["Ba", "2d", "1/3", "2/3", 0.0877], ["Ba", "2d", "1/3", "2/3", 0.4108], ["Zn", "1a", 0, 0, 0], ["Zn", "1b", 0, 0, 0.5], ["Ru", "2d", "1/3", "2/3", 0.6533], ["Ir", "2d", "1/3", "2/3", 0.8443], ["O", "6i", 0.1716, 0.8284, 0.5835], ["O", "6i", 0.1706, 0.8294, 0.9171], ["O", "6i", 0.484, 0.516, 0.7496]], "relaxed_in": "r²SCAN", "starting_structure": "a calculated one from the Materials Project"}, "values": {"neel_temperature_K": null, "mean_field_temperature_K": null, "curie_weiss_temperature_K": -178, "model_keeps_the_order": false, "magnon_bandwidth_meV": null, "mean_spins_with_what_they_induce_μB": {"Ru": 2.74, "Ir": 1.7}, "chief_couplings": [{"pair": "Ru–Ir", "distance_Å": 2.72, "neighbours": 1, "spins": "opposed", "J_meV": -12.7}, {"pair": "Ru–Ir", "distance_Å": 7.9, "neighbours": 1, "spins": "parallel", "J_meV": 1.9}, {"pair": "Ru–Ir", "distance_Å": 7.9, "neighbours": 2, "spins": "opposed", "J_meV": -1.8}, {"pair": "Ru–Ru", "distance_Å": 5.5, "neighbours": 3, "spins": "67% opposed", "J_meV": -12.2}, {"pair": "Ru–Ru", "distance_Å": 5.78, "neighbours": 6, "spins": "67% opposed", "J_meV": -1.7}, {"pair": "Ir–Ir", "distance_Å": 5.55, "neighbours": 1, "spins": "opposed", "J_meV": -16.6}, {"pair": "Ir–Ir", "distance_Å": 5.55, "neighbours": 2, "spins": "parallel", "J_meV": 16.1}, {"pair": "Ir–Ir", "distance_Å": 5.78, "neighbours": 2, "spins": "parallel", "J_meV": -2.6}, {"pair": "Ir–Ir", "distance_Å": 5.78, "neighbours": 4, "spins": "opposed", "J_meV": 0.6}, {"pair": "Ir–Ir", "distance_Å": 8.01, "neighbours": 1, "spins": "opposed", "J_meV": -6.1}, {"pair": "Ir–Ir", "distance_Å": 8.01, "neighbours": 2, "spins": "opposed", "J_meV": -2.4}]}, "ground_state": {"method": "r²SCAN", "program": "dft", "energy_above_hull_meV_per_atom": 5, "magnetic_order": "antiferromagnetic"}, "notes_on_the_results": {"notes": ["In this calculation it is an insulator, with a gap of 0.18 eV. That is judged on a k-mesh, between whose points so narrow a gap may close. The moments on O1 (0.24 μB) and O2 (0.23 μB) count as induced, and not as spins. Induced moments are by Hirshfeld's partitioning.", "All of one atom's couplings add up to: Ru +29.7, Ir +68.8 meV. In such a sum each counts as positive where it favours this order. The model fades them out between 7 and 14 Å, and each sum is of the faded ones, though the chief couplings are given whole. Pairs that the crystal's symmetry relates have different couplings in this order, which no Heisenberg model on a rigid lattice would give. One cause may be that the order strains the cell, so that the pairs' lengths differ from those listed by up to 0.02 Å. The couplings are therefore averaged, and then add up to: Ru +29.4, Ir +30.0 meV. In the model, parallel spins lie 33 meV per spin above this order, with the structure held.", "Cooled in UppASD, the model ends in a spiral or canted state, 0.58 meV per spin below this order. That gain is 3.7% of the cooled state's energy. In that state the Ru–Ru pairs at 5.50 Å that are parallel in this order have a mean cosine of −0.89, and the Ru–Ru pairs at 5.50 Å that are opposed in this order have a mean cosine of −0.57. That is for the averaged couplings. With those that were calculated, a small turn lowers this order's energy.", "In a classical Monte Carlo (UppASD) the cooled state orders at 30 K, against 127 K in mean field. Since that state isn't the collinear order that was calculated, neither of its temperatures is given as a value. Couplings from small turns may not hold so far from the calculated order, so they suggest only that turning some spins would lower it. Many other orders have almost the same energy, and the order in which the simulated sample began may only be frozen in, so the Monte Carlo's figure is an upper bound.", "The response is on a k-mesh of 36 points, with a smearing of 0.05 eV. The DFT code warned that this smearing is too wide for a gap on that mesh, so the couplings may be far from those at 0 K.", "With the same couplings, quantum spins that all had one S would have mean-field and Curie–Weiss temperatures (S + 1)/S times as large as these classical ones. But the model's moments differ in size, and if the real spins do too, no such factor holds.", "The remaining notes are on the crystal's structure and ground state.", "The gap with spin–orbit coupling isn't given, since it didn't pass our checks.", "In its magnetic order, a distortion strains the crystal by up to 0.3% and shifts atoms by up to 0.02 Å, which is averaged out in the structure that is given.", "Without a U, the gap in r²SCAN of a compound with moments on an open d shell can be several times too narrow."]}, "run_times": {"this_property": ["r²SCAN single point (60 atoms, 25 k-points, spin-polarised, light settings): 30 s on 16 vCPUs (AMD EPYC).", "r²SCAN single point with exchange couplings (60 atoms, 36 k-points, spin-polarised): 5.5 min on 16 vCPUs (Intel Xeon).", "UppASD, classical Heisenberg Monte Carlo temperature scan with the model's ground state (8 spins and 432 couplings per cell, supercells of some thousands of spins): 5.3 min on 2 vCPUs (AMD EPYC).", "Together these used 1.8 vCPU-hours."]}}